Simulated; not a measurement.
{"formula": "Y2FePt4Ge3", "space_group": "P-4m2", "property": "electric field gradients and quadrupole couplings", "method": {"name": "r²SCAN", "program": "dft", "known_error": "These runs use the DFT code's usual PAW data, as the ground state did."}, "notes": ["The gradients are for atoms at rest. Vzz is the tensor's principal value of largest size. A coupling is the size of eQVzz/h, for the isotope's tabulated quadrupole moment Q (Stone, IAEA, INDC(NDS)-0833, 2021). A site's number counts its element's sites in the structure's order.", "Spin–orbit coupling is left out, which can move the gradients at and beside Pt. In our tests it moved some heavy elements' by next to nothing, and Bi's in Bi₂Se₃ by over half.", "The gradients are those of the magnetic state, whose order, uneven filling of the orbitals or slight distortion can give a site a gradient or an asymmetry that the structure's symmetry forbids. Where it makes a site's atoms differ, the largest is given. An NQR line leaves out the hyperfine field of that order, which would split it.", "The remaining notes are on the crystal's structure and ground state.", "r²SCAN puts the magnetic metals Cr, Fe and Co too low in energy beside many of their compounds, so one that has been made can seem unstable, most of all where that element is among its competing phases.", "r²SCAN can give a metal moments that are too large, or that the real one lacks, and can choose the wrong order."], "caution": "Some of these results are doubtful; see the notes after them.", "values": {"sites": {"Y": {"Vzz_1e21_V_per_m2": -2.45, "asymmetry": 0.94}, "Fe": {"Vzz_1e21_V_per_m2": -2.12, "asymmetry": 0.0}, "Pt1": {"Vzz_1e21_V_per_m2": -2.97, "asymmetry": 0.0, "Vzz_axis": "along c"}, "Pt2": {"Vzz_1e21_V_per_m2": -3.71, "asymmetry": 0.0, "Vzz_axis": "along c"}, "Pt3": {"Vzz_1e21_V_per_m2": -11.1, "asymmetry": 0.4, "Vzz_axis": "at right angles to c"}, "Ge1": {"Vzz_1e21_V_per_m2": 2.13, "asymmetry": 0.0, "isotope": "73Ge", "quadrupole_coupling_size_MHz": 10.1, "highest_NQR_line_MHz": 1.68}, "Ge2": {"Vzz_1e21_V_per_m2": -4.02, "asymmetry": 0.21, "isotope": "73Ge", "quadrupole_coupling_size_MHz": 19.1, "highest_NQR_line_MHz": 3.16}}}, "structure": {"cell": {"a": 4.191, "c": 10.318}, "sites": [["Y", "2g", 0, 0.5, 0.2462], ["Fe", "1a", 0, 0, 0], ["Pt", "1c", 0.5, 0.5, 0.5], ["Pt", "1d", 0, 0, 0.5], ["Pt", "2g", 0, 0.5, 0.8688], ["Ge", "1b", 0.5, 0.5, 0], ["Ge", "2g", 0, 0.5, 0.6366]], "relaxed_in": "r²SCAN", "starting_structure": "a calculated one from the Alexandria database"}, "ground_state": {"method": "r²SCAN", "program": "dft", "energy_above_hull_meV_per_atom": 26, "magnetic_order": "antiferromagnetic"}, "notes_on_the_results": {"notes": ["At Pt1, a coarser mesh of k-points changes the gradient by 7%.", "By Löwdin's projections in the DFT code, Pt1's d orbitals hold 9.01 electrons, and dxy + dx²−y² − (dxz + dyz)/2 − dz² is −0.02, with z along the axis of Vzz; Pt2's d orbitals hold 9.01 electrons, and dxy + dx²−y² − (dxz + dyz)/2 − dz² is −0.01, with z along the axis of Vzz; Pt3's d orbitals hold 8.97 electrons, and dxy + dx²−y² − (dxz + dyz)/2 − dz² is −0.02, with z along the axis of Vzz. These counts move charge from anions to cations, so they compare only between sites with like neighbours, and to about 0.03 electron. A positive imbalance makes Vzz more positive, but uneven p orbitals, which aren't counted, often outweigh it.", "The gradient at Pt1, Pt2 and Pt3 is what is left of large parts that cancel.", "At Y, Fe, Ge1 and Ge2, a coarser mesh of k-points may change the gradient by up to a quarter, or by 0.04 × 10²¹ V/m² where it is small.", "We haven't compared a gradient at Pt1, Pt2 and Pt3 with measurement, so the known error doesn't cover it.", "Where the asymmetry is near 1, Vzz's sign and axis say little."]}, "run_times": {"this_property": ["r²SCAN single point with electric field gradients (20 atoms, 512 k-points, spin-polarised): 3.8 min on 16 vCPUs (Intel Xeon).", "r²SCAN single point with electric field gradients on a coarser k-mesh as a check (20 atoms, 288 k-points, spin-polarised): 2.4 min on 16 vCPUs (Intel Xeon).", "r²SCAN single point (20 atoms, 288 k-points, spin-polarised): 72 s on 16 vCPUs (AMD EPYC).", "Together these used 2.0 vCPU-hours."]}}